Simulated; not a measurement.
{"formula": "Sc4TiN5", "space_group": "I4/mmm", "property": "electron–phonon coupling and superconductivity", "method": {"name": "Harmonic phonons and their coupling to the electrons by linear response in r²SCAN, without spin–orbit coupling, and then the isotropic Eliashberg equations, with an assumed μ* of 0.13, the conventional value (arXiv:cond-mat/9604124), which we take at the phonons' root mean square energy", "program": "dft", "known_error": "In our tests on 39 superconductors it gave 0.3 to 5.5 times the measured transition temperature, and typically 1.3 times, on 20 its λ was typically 1.5 times the value inferred from experiment, and a few metals that hardly superconduct, or don't, got transitions of up to 12 K."}, "notes": ["The mesh of phonons stands for a supercell 16 Å wide. The electrons' smearing of 0.4 eV, with which the phonons were calculated, can hide a weak charge-density wave. For the sums over the Fermi surface, the phonons and their coupling were interpolated onto a much denser mesh.", "Our own script gets the gap at 0 K, which is Δ and not 2Δ, from the isotropic transition by Mitrović's fit, the coherence length from that gap, and the penetration depth from λ and the plasma energy, as means over directions for a crystal without defects."], "caution": "Some of these results are doubtful; see the notes after them.", "structure": {"cell": {"a": 3.143, "c": 22.159}, "sites": [["Sc", "4e", 0, 0, 0.1994], ["Sc", "4e", 0, 0, 0.4021], ["Ti", "2a", 0, 0, 0], ["N", "2b", 0, 0, 0.5], ["N", "4e", 0, 0, 0.0952], ["N", "4e", 0, 0, 0.3009]], "relaxed_in": "r²SCAN", "starting_structure": "a calculated one from the Alexandria database"}, "values": {"electron_phonon_coupling_lambda": 0.4, "lambda_by_the_element_that_moves": {"Sc": 0.13, "Ti": 0.12, "N": 0.15}, "three_lowest_branches_share_of_lambda_percent": 36, "most_strongly_coupled_share_of_the_zone_that_gives_half_of_lambda_percent": 38, "superconducting_temperature_K": 0.58, "superconducting_temperature_at_other_mu_star_K": {"0.10": 1.4, "0.16": 0.18}, "superconducting_temperature_anisotropic_K": 13, "superconducting_temperature_by_mcmillans_formula_K": 0.68, "superconducting_temperature_by_allen_and_dynes_formula_K": 0.69, "superconducting_gap_meV": 0.088, "gap_spread_percent": 350, "london_penetration_depth_nm": 65, "coherence_length_nm": 1000, "sommerfeld_coefficient_with_phonon_enhancement_mJ_per_K2_per_mol_of_formula_units": 5.1, "states_of_both_spins_at_fermi_level_per_eV_per_atom": 0.15, "plasma_energy_eV": 3.6, "root_mean_square_fermi_speed_1e6_m_per_s": 0.59, "coupling_weighted_logarithmic_mean_phonon_energy_meV": 34, "coupling_weighted_root_mean_square_phonon_energy_meV": 43, "lambda_times_mean_square_phonon_energy_meV2": 730, "phonon_energy_below_which_half_of_lambda_lies_meV": 38, "highest_phonon_energy_meV": 84}, "ground_state": {"method": "r²SCAN", "program": "dft", "energy_above_hull_meV_per_atom": 15, "magnetic_order": "none"}, "notes_on_the_results": {"notes": ["The anisotropic transition temperature is from equations that let the gap vary over the Fermi surface, and follow the density of states away from the Fermi level. At a quarter of that temperature, the middle 90% of the states at the Fermi level have gaps of 0.07 to 2.18 meV, a spread of 352% of their mean. Those gaps fall into two groups, with about 80% of the states near 0.23 and the rest near 2.13 meV.", "The isotropic gap and coherence length may be far off in a crystal with two groups of gaps.", "With an eighth of the points on the mesh for the Fermi surface, λ comes out within 1%, and the transition within 0.1 K. The full mesh's density of states is within 3% of the converged one. The phonons' own mesh wasn't refined. The phonons were calculated directly at none of the wavevectors that would double the primitive cell, so an instability there could be missed.", "The anisotropic transition temperature is over three times the isotropic one. It and the gaps' spread may rest on the coupling between a few states, which the mesh may not resolve."]}, "run_times": {"this_property": ["r²SCAN single point, 2 runs (10 atoms): 3 s (81 k-points) and 28 s (1,024 k-points) on 4 vCPUs.", "r²SCAN relaxation (10 atoms, 400 k-points, 3 steps): 8 s on 4 vCPUs (Intel Xeon 6975P-C).", "r²SCAN DFPT electron–phonon coupling with its ground state, Boltzmann resistivity and Eliashberg equations (10 atoms, 200 k-points, 25-point q-mesh, 5,400-point fine k- and q-mesh): 68 min on 60 vCPUs (Intel Xeon).", "Together these used 68 vCPU-hours."]}}